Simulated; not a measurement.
{"formula": "Pt2CuSn", "space_group": "P4/mmm", "property": "Bader charges", "method": {"name": "r²SCAN, with Bader's analysis of the density", "program": "our DFT code", "known_error": "In our tests on over 100 crystals, our DFT code's and VASP's mean charges of an element differed by 0.01 e in the median, and by about 0.3 e at most, in perchlorates, where our DFT code's match a calculation with all the electrons."}, "notes": ["A Bader charge is not an oxidation state: in a salt it's usually smaller, and in an alloy it also counts how the atoms share the space.", "Our own script averages the atoms' charges, and gives any maximum of the density on a bond between two like atoms of a non-metal or metalloid to those atoms.", "Electrons between the atoms, as in an electride, count as an atom's unless the density has a maximum there.", "The values leave out spin–orbit coupling."], "caution": "The crystal's structure or ground state is in some doubt; see the notes after the results.", "structure": {"cell": {"a": 4.01, "c": 3.867}, "sites": [["Pt", "2e", 0, 0.5, 0.5], ["Cu", "1a", 0, 0, 0], ["Sn", "1c", 0.5, 0.5, 0]], "relaxed_in": "r²SCAN", "starting_structure": "a calculated one from the Alexandria database"}, "values": {"mean_charges_e": {"Pt": -0.66, "Cu": 0.31, "Sn": 1.01}, "mean_basin_volumes_Å3": {"Pt": 18.4, "Cu": 11.1, "Sn": 14.4}}, "ground_state": {"method": "r²SCAN", "program": "our DFT code", "energy_above_hull_meV_per_atom": 60, "magnetic_order": "none"}, "notes_on_the_results": {"notes": ["The remaining notes are on the crystal's structure and ground state.", "Another structure of this formula, one from Alexandria in space group I4/mmm, lies 17 meV per atom below the crystal."]}, "run_times": {"this_property": ["Our DFT code, r²SCAN single point with Bader charges (4 atoms, 3,380 k-points): 12 s on 4 vCPUs (AMD EPYC)."]}}